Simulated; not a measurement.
{"formula": "NaOsH2Cl8", "space_group": "C2/m", "property": "refractive index and optical absorption", "method": {"name": "r²SCAN+rVV10 by independent particles, moved to HSE06's gap, without excitons, local fields, phonons or spin–orbit coupling", "program": "dft", "known_error": "We have no test on magnets, and in our tests on 54 other crystals with direct gaps over 1.2 eV, it missed the refractive index measured below the gap by 3% on average."}, "notes": ["In a magnet one shift for all transitions is crude, and those within an ion's own shell, which colour many such crystals, are missing. Local fields would lower the index and the absorption most for light polarised perpendicular to its chains. If p, d or f levels of Os form a band edge, spin–orbit coupling mixes them, which can brighten a weak or forbidden transition, though not one that parity forbids, and can shrink the spread between polarisations.", "Spin–orbit coupling, which is left out, may change the gap and this spectrum.", "The onsets share the error of HSE06's gap. In our one test on a magnet of a 4d or 5d metal HSE06's gap was about 2 eV wider than the measured one, and in 44 magnetic insulators of 3d metals it missed by 0.7 eV on average.", "The remaining notes are on the crystal's structure and ground state.", "Without a U, the gap in r²SCAN+rVV10 of a compound with moments on an open d shell can be several times too narrow.", "With spin–orbit coupling a gap in r²SCAN+rVV10 is usually too narrow, so it needn't be nearer the real one than the gap without.", "The magnetic orders were compared without spin–orbit coupling, which is strong on Os, and can change which is lowest.", "r²SCAN+rVV10 can choose the wrong magnetic order, or give one to a crystal that really has none."], "values": {"refractive_index_at_long_wavelengths": 1.99, "electronic_permittivity": 3.97, "refractive_index_at_589_nm": 2.26, "refractive_index_at_589_nm_by_polarisation": {"along c": 2.12, "along b": 2.25, "perpendicular to the bc plane": 2.41}, "birefringence_at_long_wavelengths": 0.066, "birefringence_at_589_nm": 0.297, "abbe_number": null, "onset_of_direct_absorption_at_1_per_μm_eV": 2.32, "onset_above_band_gap_eV": 0.31, "onset_of_direct_absorption_at_10_per_μm_eV": 2.4, "direct_absorption_at_589_nm_per_μm": 0.76, "efficiency_of_an_ideal_solar_cell_0.5_μm_thick_by_direct_absorption_percent": 16.4}, "structure": {"cell": {"a": 9.723, "b": 7.315, "c": 7.646, "beta": 92.44}, "sites": [["Na", "2a", 0, 0, 0], ["Os", "2c", 0, 0, 0.5], ["H", "4i", 0.2812, 0, 0.8087], ["Cl", "4i", 0.2366, 0, 0.5076], ["Cl", "4i", 0.2898, 0, 0.9791], ["Cl", "8j", -0.0033, 0.2258, 0.288]], "relaxed_in": "r²SCAN+rVV10", "starting_structure": "a calculated one from the Alexandria database"}, "ground_state": {"method": "r²SCAN+rVV10", "program": "dft", "energy_above_hull_meV_per_atom": 4, "magnetic_order": "antiferromagnetic"}, "notes_on_the_results": {"notes": ["Every transition is moved up by 0.98 eV, which makes the least direct gap 2.06 eV, as in HSE06. The band gap in HSE06 is 2.02 eV, and without phonons nothing is absorbed between the two.", "The transition across r²SCAN+rVV10's least direct gap is weak: its Kane energy 2|p|²/m is 0.02 eV, as a mean over polarisations. The first transition at that point whose mean Kane energy is 1 eV or more lies 1.54 eV higher.", "Some polarisation reaches 1 per μm at 2.07 eV, and at 2.40 eV all of them do, a spread of 0.33 eV. The first polarisation lies along b and the last along b, 0° apart. In between, the strongest absorption falls back to 0.55 per μm, at 2.29 eV.", "Up to 9 eV, the mean ε₂, smoothed by 0.1 eV, has peaks of 2.5 at 2.5 eV, 5.2 at 3.5 eV, 3.1 at 5.9 eV and 4.1 at 7.6 eV.", "Light of 589 nm lies above the direct gap, so the index there is the real part of a complex one, which we haven't tested and which can change fast with the wavelength. The mean index doesn't rise from 656 nm to 486, where it is 2.17 and 2.02, so it has no Abbe number.", "Sunlight (AM1.5G) offers 14.2 mA/cm² above the band gap of 2.02 eV, of which a film 500 nm thick on a mirror, with no reflection at its front, absorbs 10.4. With only the radiative loss of a perfect absorber with that gap, a film's efficiency would be 16.4%."]}, "run_times": {"this_property": ["HSE06 single point with band energies (24 atoms, 16 k-points, bands at 4 k-points, spin-polarised): 44 s on 16 vCPUs (AMD EPYC).", "r²SCAN+rVV10 single point with independent-particle optics (24 atoms, 72 k-points, 36-point k-mesh for the optics, 194 bands, k·p interpolation between the k-points, spin-polarised): 2.5 min on 16 vCPUs (Intel Xeon).", "r²SCAN+rVV10 single point with independent-particle optics (24 atoms, 72 k-points, 1 k-point for the optics, 45 empty bands, spin-polarised): 28 s on 16 vCPUs (AMD EPYC).", "Together these used 59 vCPU-minutes."]}}